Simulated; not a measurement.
{"formula": "SrMg2Pd", "space_group": "Cmcm", "property": "relaxed structure and formation energy", "method": {"name": "r²SCAN", "program": "dft", "known_error": "On alloys and other crystals with few anions or none in our tests, it missed measured formation enthalpies by 0.05 eV per atom and volumes by 1.5% on average."}, "notes": ["A learned potential took the relaxation's first steps, and DFT finished it. No distortion of lower symmetry was looked for, except any that an order of spins or orbitals brings, so the crystal may be unstable against one.", "The hull is built from a list of measured and predicted phases of these elements, in the same method. Most of those were relaxed by a learned potential and then loosely by DFT, which in a few left the potential's cell as it was.", "In our tests the cohesive energies of 22 transition metals missed by 0.4 eV per atom on average, and a compound carries its elements' errors in proportion.", "The states at the Fermi level are averaged over about 0.1 eV.", "Our list of phases has no other structure of this formula, so none was compared."], "values": {"formation_energy_eV_per_atom": -0.446, "energy_above_hull_meV_per_atom": 0, "cohesive_energy_eV_per_atom": 2.77, "band_gap_eV": 0.0, "states_at_fermi_level_per_eV_per_atom": 0.6, "unenhanced_sommerfeld_coefficient_mJ_per_K2_per_mol_of_atoms": 1.4, "density_g_per_cm3": 3.97, "volume_Å3_per_atom": 25.4, "magnetic_order": "none", "dimensions_of_bonding": 3, "is_polar": false, "nearest_neighbours_Å": {"Mg–Pd": 2.78, "Sr–Pd": 3.17}, "neighbours": {"Sr": "3 Pd (1 at 3.17 and 2 at 3.31 Å) and 10 Mg (2 at 3.52, 4 at 3.61 and 4 at 3.66 Å)", "Mg": "3 Pd (2 at 2.78 and 1 at 2.80 Å), 3 Mg (2 at 3.05 and 1 at 3.10 Å) and 5 Sr (1 at 3.52, 2 at 3.61 and 2 at 3.66 Å)", "Pd": "6 Mg (4 at 2.78 and 2 at 2.80 Å) and 3 Sr (1 at 3.17 and 2 at 3.31 Å)"}, "lowest_mixture_of_other_formulas": [{"formula": "SrMg4Pd2", "space_group": "P4_2/mnm", "share_of_atoms": 0.438, "formation_energy_eV_per_atom": -0.475, "structure_is_from": "Alexandria"}, {"formula": "SrMgPd", "space_group": "Pnma", "share_of_atoms": 0.375, "formation_energy_eV_per_atom": -0.537, "structure_is_by_analogy": true}, {"formula": "SrMg2", "space_group": "P6_3/mmc", "share_of_atoms": 0.188, "formation_energy_eV_per_atom": -0.111, "structure_is_from": "the Materials Project"}], "energy_above_that_mixture_meV_per_atom": -16}, "structure": {"cell": {"a": 4.402, "b": 11.278, "c": 8.187}, "sites": [["Sr", "4c", 0, 0.0519, 0.25], ["Mg", "8f", 0, 0.3323, 0.0607], ["Pd", "4c", 0, 0.7711, 0.25]], "relaxed_in": "r²SCAN", "before_relaxation": {"source": "a calculated one from the Materials Project", "space_group": "Cmcm", "cell": {"a": 4.344, "b": 11.345, "c": 8.231}, "sites": [["Sr", "4c", 0, 0.0522, 0.25], ["Mg", "8f", 0, 0.3323, 0.0603], ["Pd", "4c", 0, 0.7712, 0.25]]}}, "notes_on_the_results": {"notes": ["The formation energy is relative to fcc Sr (ferromagnetic in r²SCAN, unlike the real metal; the moments lower it by about 8 meV per atom), hcp Mg and fcc Pd (ferromagnetic in r²SCAN, unlike the real metal; the moments lower it by about 10 meV per atom).", "The relaxed crystal is itself among the listed phases, one from the Materials Project, and the Materials Project or the COD lists a sample in its space group.", "No moments survive from a start with parallel spins."]}, "run_times": {"relaxation_and_ground_state": ["r²SCAN single point, 4 runs (8 atoms): from 4 s (192 k-points, light settings) to 28 s (480 k-points) on 4 vCPUs (AMD EPYC), summing to 63 s.", "r²SCAN relaxation (8 atoms, 240 k-points, 5 steps): 26 s on 16 vCPUs (AMD EPYC).", "r²SCAN single point with band energies (8 atoms, 240 k-points, bands at 193 k-points): 6 s on 16 vCPUs (AMD EPYC).", "Together these used 13 vCPU-minutes."]}}